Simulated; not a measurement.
{"formula": "CsAuF3", "space_group": "C2/m", "property": "Bader charges", "method": {"name": "r²SCAN, with Bader's analysis of the density", "program": "our DFT code", "known_error": "In our tests on over 100 crystals, our DFT code's and VASP's mean charges of an element differed by 0.01 e in the median, and by about 0.3 e at most, in perchlorates, where our DFT code's match a calculation with all the electrons."}, "notes": ["Sites are numbered by element in the order of the structure's list, and are given only where an element's atoms differ by 0.05 e or more.", "A Bader charge is not an oxidation state: in a salt it's usually smaller, and in an alloy it also counts how the atoms share the space.", "Our own script averages the atoms' charges, and gives any maximum of the density on a bond between two like atoms of a non-metal or metalloid to those atoms.", "The values leave out spin–orbit coupling.", "The remaining notes are on the crystal's structure and ground state.", "In our tests on compounds of Rh, Ir, Pd, Pt or Au with oxygen or a halogen, the gap in r²SCAN was typically 30 to 50% narrower than HSE06's, which may itself be too wide.", "With spin–orbit coupling a gap in r²SCAN is usually too narrow, so it needn't be nearer the real one than the gap without."], "structure": {"cell": {"a": 11.43, "b": 6.388, "c": 7.028, "beta": 125.58}, "sites": [["Cs", "4i", 0.253, 0, 0.7624], ["Au", "2a", 0, 0, 0], ["Au", "2d", 0, 0.5, 0.5], ["F", "4i", 0.2105, 0, 0.146], ["F", "8j", 0.0204, 0.2841, 0.3236]], "relaxed_in": "r²SCAN", "starting_structure": "a calculated one from the Open Quantum Materials Database"}, "values": {"mean_charges_e": {"Cs": 0.93, "Au": 1.06, "F": -0.66}, "charges_of_unlike_sites_e": {"Au1": 0.66, "Au2": 1.45, "F1": -0.71, "F2": -0.64}, "mean_basin_volumes_Å3": {"Cs": 36.4, "Au": 21.2, "F": 15.6}}, "ground_state": {"method": "r²SCAN", "program": "our DFT code", "energy_above_hull_meV_per_atom": 39, "magnetic_order": "none"}, "run_times": {"this_property": ["Our DFT code, r²SCAN single point with Bader charges (10 atoms, 192 k-points): 27 s on 4 vCPUs (Intel Xeon)."]}}